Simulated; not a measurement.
{"formula": "SiO2", "space_group": "P6_222", "property": "lattice thermal conductivity", "of": {"temperature_K": 300}, "method": {"name": "harmonic phonons by finite displacements in r²SCAN", "program": "Our DFT code for the forces and phonopy 4.13 for the interpolation, with our own scripts for the force constants and sums", "known_error": "In our tests of r²SCAN, 11 of 136 crystals with a measured structure had an imaginary mode, and in 7 crystals whose lowest mode was at 20i to 73i cm⁻¹, VASP's lay within 9 cm⁻¹ of it."}, "notes": ["The remaining notes are on the crystal's structure and ground state.", "A real form can lie above another if it is made at high pressure or temperature. DFT can also misrank two forms, as r²SCAN puts rutile above anatase, and hcp Co above bcc.", "The gap in r²SCAN is typically 20 to 30% too narrow, by our tests."], "caution": "Some of these results are doubtful; see the notes after them.", "structure": {"cell": {"a": 5.06, "c": 5.54}, "sites": [["Si", "3c", 0.5, 0, 0], ["O", "6j", 0.2083, 0.4166, 0.5]], "relaxed_in": "r²SCAN", "starting_structure": "a measured one from the Crystallography Open Database"}, "values": {"conductivity_W_per_m_K": null}, "ground_state": {"method": "r²SCAN", "program": "our DFT code", "energy_above_hull_meV_per_atom": 10, "magnetic_order": "none"}, "notes_on_the_results": {"notes": ["No conductivity was calculated, since the Boltzmann equation needs every phonon to be real.", "There are imaginary modes at 6 of the 8 wavevectors that were calculated. The lowest calculated mode is 73i cm⁻¹ at Γ. It has 90% of its kinetic energy on O. O moves furthest. So the crystal would distort at 0 K, unless zero-point motion prevents it. Heat can make such a structure stable, which harmonic phonons can't show.", "The remaining notes are on the crystal's structure and ground state.", "The crystal lies 10 meV per atom above another structure of this formula, a measured one (COD 9005017) in space group P3_221."]}, "run_times": {"this_property": ["Our DFT code, r²SCAN single point, 7 runs (9 atoms, 144 k-points): 8 to 14 s each on 4 vCPUs (AMD EPYC), summing to 84 s.", "Our DFT code, r²SCAN single point, 42 runs: from 7 s (18 atoms, 72 k-points) to 25 s (54 atoms, 24 k-points) on 16 vCPUs (AMD EPYC), summing to 10 min.", "Our DFT code, r²SCAN DFPT permittivity and Born charges with their ground state (9 atoms, 100 k-points, further k-points of its own for the field's response): 6 s on 4 vCPUs (AMD EPYC 9R45).", "phonopy, phonon spectrum and thermal properties from given force constants (9 atoms): 3 s on 4 vCPUs (AMD EPYC).", "phonopy, phonon density of states from given force constants (9 atoms): 2 s on 4 vCPUs (AMD EPYC).", "Together these used 2.8 vCPU-hours."]}}